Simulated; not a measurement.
{"formula": "SrZrSi3O9", "space_group": "P-6c2", "property": "large polarons", "method": {"name": "r²SCAN, by Fröhlich's model and Feynman's solution of it, from the band masses, the Born charges and the vibrations at Γ", "program": "dft", "known_error": "In our tests on six simple semiconductors and halides, the electrons' coupling lay within 20% of the value that follows from measurements in five (listed by Devreese, arXiv:cond-mat/0004497) and was half of it in CuCl (whose measured phonon we took from memory), and holes, edges of d or f bands and compounds of Pb, Bi or Po weren't tested."}, "notes": ["Masses are in electron masses, at the polar phonons' energy from each band edge, and α is the Fröhlich coupling. The model leaves out short-range forces, which can trap a carrier whatever its α.", "The remaining notes are on the crystal's structure and ground state.", "The gap in r²SCAN is typically 20 to 30% too narrow, by our tests."], "values": {"electron_frohlich_coupling": 3.35, "electron_polaron_binding_meV": 225, "electron_polaron_mass_m_e": 2.0, "hole_frohlich_coupling": 7.75, "hole_polaron_binding_meV": null, "hole_polaron_mass_m_e": null, "mean_longitudinal_polar_phonon_meV": 64}, "structure": {"cell": {"a": 6.632, "c": 10.071}, "sites": [["Sr", "2a", 0, 0, 0], ["Zr", "2c", "1/3", "2/3", 0], ["Si", "6k", 0.4323, 0.0531, 0.25], ["O", "6k", 0.4202, 0.2929, 0.25], ["O", "12l", 0.0866, 0.3917, 0.1162]], "relaxed_in": "r²SCAN", "starting_structure": "a guess, made by putting other elements into a known structure and scaling its cell"}, "ground_state": {"method": "r²SCAN", "program": "dft", "energy_above_hull_meV_per_atom": 10, "magnetic_order": "none"}, "notes_on_the_results": {"notes": ["ε∞ is 2.83 and ε₀ is 8.56, and 1/ε∞ − 1/ε₀, as a mean over directions, is 0.237. The longitudinal polar modes that screen most lie between 19 and 139 meV. One mean stands for them only roughly.", "Electrons, at Γ: the conductivity mass is 0.96, and α uses ⟨√m⟩² = 0.83. Summed over the polar modes, α is 3.35, and with a mean phonon of 64 meV the length √(ħ/2mω) is 8.5 Å. The polaron is bound by 225 meV, and its mass is 2.0.", "Holes, at K: the conductivity mass is 3.2, and α uses ⟨√m⟩² = 4.4. Summed over the polar modes, α is 7.75, and with a mean phonon of 64 meV the length √(ħ/2mω) is 3.7 Å. The polaron is bound by 594 meV, and its mass is 150. With the band's anisotropy, the coupling adds to the polaron's mass, to first order, as α = 10.99 would in a round band. By direction and band, the masses run from about 1.3 to 13 or more, so one mass stands for them only roughly. The polaron's binding and mass count as no value, since so strongly coupled a carrier may well trap itself and hop, which a large polaron's model doesn't describe.", "Each band within 0.12 eV of an edge is calculated out to 0.4 Å⁻¹ from it, and interpolated smoothly between the calculated directions. The conductivity mass is from the carriers' mean squared speed in those bands, by Boltzmann's weights. Their kT is set to two fifths of the phonons' energy, so that a parabolic band's current would be carried at that energy.", "For the coupling and the range of masses, a band is taken as a parabola in each direction, which understates α and the polaron's mass where it flattens further out. Where it doesn't reach the phonons' energy, the parabola is fitted where it comes nearest to that, and is rough. In the coupling, a split-off band counts by its Boltzmann factor at 300 K, or is left out if it's over 0.04 eV away and flat in some direction. A polaron's mass is the conductivity mass times the factor that Feynman's whole solution gives for the ellipsoid that best fits its band."]}, "run_times": {"this_property": ["r²SCAN DFPT Γ-point phonons, permittivity and Born charges with their ground state (28 atoms, 48 k-points, further k-points of its own for the field's response): 1.9 min on 16 vCPUs (Intel Xeon).", "r²SCAN single point with band energies, 2 runs (28 atoms, 48 k-points): 30 s (bands at 42 k-points) and 42 s (bands at 56 k-points) on 16 vCPUs (Intel Xeon).", "Together these used 49 vCPU-minutes."]}}